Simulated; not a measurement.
{"formula": "Ca3Ag8Zn3", "space_group": "Immm", "property": "electric field gradients and quadrupole couplings", "method": {"name": "r²SCAN", "program": "dft", "known_error": "In our tests on 74 crystals, 83 quadrupole couplings of various elements lay typically 10% from the measured ones, and within 25% four times in five, though small ones can be far off."}, "notes": ["The gradients are for atoms at rest. Vzz is the tensor's principal value of largest size. A coupling is the size of eQVzz/h, for the isotope's tabulated quadrupole moment Q (Stone, IAEA, INDC(NDS)-0833, 2021). A site's number counts its element's sites in the structure's order."], "caution": "Some of these results are doubtful; see the notes after them.", "values": {"sites": {"Ca1": {"Vzz_1e21_V_per_m2": 1.06, "asymmetry": 0.72, "isotope": "43Ca", "quadrupole_coupling_size_MHz": 1.05, "highest_NQR_line_MHz": 0.212}, "Ca2": {"Vzz_1e21_V_per_m2": -1.38, "asymmetry": 0.83, "isotope": "43Ca", "quadrupole_coupling_size_MHz": 1.36, "highest_NQR_line_MHz": 0.27}, "Ag1": {"Vzz_1e21_V_per_m2": 5.55, "asymmetry": 0.31}, "Ag2": {"Vzz_1e21_V_per_m2": -3.42, "asymmetry": 0.12}, "Zn1": {"Vzz_1e21_V_per_m2": 3.71, "asymmetry": 0.4, "Vzz_axis": "along a", "isotope": "67Zn", "quadrupole_coupling_size_MHz": 10.9, "highest_NQR_line_MHz": 3.18}, "Zn2": {"Vzz_1e21_V_per_m2": 4.37, "asymmetry": 0.35, "Vzz_axis": "along b", "isotope": "67Zn", "quadrupole_coupling_size_MHz": 12.9, "highest_NQR_line_MHz": 3.78}}}, "structure": {"cell": {"a": 4.55, "b": 9.626, "c": 13.15}, "sites": [["Ca", "2a", 0, 0, 0], ["Ca", "4i", 0, 0, 0.3047], ["Ag", "8l", 0, 0.287, 0.1173], ["Ag", "8l", 0, 0.356, 0.3261], ["Zn", "2d", 0.5, 0, 0.5], ["Zn", "4h", 0, 0.2115, 0.5]], "relaxed_in": "r²SCAN", "starting_structure": "a calculated one from the Alexandria database"}, "ground_state": {"method": "r²SCAN", "program": "dft", "energy_above_hull_meV_per_atom": 40, "magnetic_order": "none"}, "notes_on_the_results": {"notes": ["At Ca1, Ca2, Ag1 and Ag2, a coarser mesh of k-points may change the gradient by up to a quarter, or by 0.04 × 10²¹ V/m² where it is small.", "Where the asymmetry is near 1, Vzz's sign and axis say little."]}, "run_times": {"this_property": ["r²SCAN single point with electric field gradients, 2 runs (14 atoms): 15 s (324 k-points) and 27 s (675 k-points) on 16 vCPUs."]}}